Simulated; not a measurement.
{"formula": "NiCo3F8", "space_group": "P1", "property": "effective masses", "method": {"name": "r²SCAN+U without spin–orbit coupling or phonons, as the bare bands' conductivity masses, averaged over each edge's carriers at 300 K", "program": "The DFT code and BoltzTraP2 26.3.1"}, "notes": ["A carrier's mass is the harmonic mean over directions.", "The distance to the next band is the least at one k-point, among the states within 0.1 eV of the edge.", "The moments are held in their order, which a real crystal may have lost at 300 K. Another order, even of nearly the same energy, can halve or double a heavy mass.", "Values are capped at 50 mₑ. A heavier mass is only rough, and the interpolation's noise can make it far too light.", "These masses can depend strongly on the U, and with the same U two codes differed by a quarter in one of our tests. Real carriers in such a crystal may hop as small polarons, which are left out.", "The remaining notes are on the crystal's structure and ground state.", "In our tests on five chlorides and bromides, the gap in r²SCAN with a U was up to 1.5 eV too narrow. We have tested no fluoride, whose gap may be several eV too narrow.", "r²SCAN+U can choose the wrong magnetic order, or give one to a crystal that really has none.", "With a U, an order of the d orbitals can distort a crystal far more than it really does."], "caution": "Some of these results are doubtful; see the notes after them.", "structure": {"cell": {"a": 4.025, "b": 6.686, "c": 6.687, "alpha": 72.41, "beta": 89.86, "gamma": 72.83}, "sites": [["Ni", "1a", 0, 0, 0], ["Co", "1a", 0.5892, 0.8041, 0.3954], ["Co", "1a", 0.6883, 0.6162, 0.9946], ["Co", "1a", 0.8983, 0.1908, 0.4], ["F", "1a", 0.0602, 0.8771, 0.3334], ["F", "1a", 0.1554, 0.6859, 0.9923], ["F", "1a", 0.4315, 0.1265, 0.4021], ["F", "1a", 0.5308, 0.9387, 0.0479], ["F", "1a", 0.6702, 0.6783, 0.6936], ["F", "1a", 0.7383, 0.5279, 0.3181], ["F", "1a", 0.8569, 0.2787, 0.0727], ["F", "1a", 0.9381, 0.1282, 0.7022]], "relaxed_in": "r²SCAN+U (U = 2.4 eV on Ni and 2.3 eV on Co)", "starting_structure": "a calculated one from the Alexandria database"}, "values": {"electron_mass_mₑ": "over 50", "electron_masses_by_direction_mₑ": {"at 2° from a": "over 50", "at 8° from c": "over 50", "at 8° from the normal to the ac plane": "over 50"}, "electron_density_of_states_mass_mₑ": 30, "effective_density_of_conduction_states_at_300_K_per_cm3": 4e+21, "distance_to_the_next_conduction_band_of_its_spin_eV": 0.03, "hole_mass_mₑ": "over 50", "hole_masses_by_direction_mₑ": {"at 16° from [1−11]": "over 50", "at 24° from [110]": "over 50", "at 5° from [1−1−1]": "over 50"}, "hole_density_of_states_mass_mₑ": 22, "effective_density_of_valence_states_at_300_K_per_cm3": 2.6e+21, "distance_to_the_next_valence_band_of_its_spin_eV": 0.02}, "ground_state": {"method": "r²SCAN+U", "program": "dft", "energy_above_hull_meV_per_atom": 109, "magnetic_order": "antiferromagnetic"}, "notes_on_the_results": {"notes": ["Electrons: 180 mₑ at 2° from a, 370 at 8° from c and 1300 at 8° from the normal to the ac plane, with a harmonic mean of 330. Their density-of-states mass, with all bands and valleys, is 29.6 mₑ. At the edge's own wavevector, the next band of its spin lies 0.06 eV higher. Among the states within 0.1 eV of the edge, that vertical distance falls to about 0.03 eV.", "Holes: 65 mₑ at 16° from [1−11], 130 at 24° from [110] and 260 at 5° from [1−1−1], with a harmonic mean of 110. Their density-of-states mass, with all bands and valleys, is 22.0 mₑ. At the edge's own wavevector, the next band of its spin lies 0.08 eV lower. Among the states within 0.1 eV of the edge, that vertical distance falls to about 0.02 eV.", "The magnetic cell is twice as large as the crystal's primitive cell. That folds the bands, so the next band can be the same one, brought from another wavevector.", "The remaining notes are on the crystal's structure and ground state.", "The crystal's structure is within 0.1 Å of space group Cm.", "The crystal's relaxation began in space group Cm with 12 atoms in the primitive cell, and didn't keep that symmetry."], "on_the_method": {"known_error": "We have no test on magnets or on bands as narrow as its electrons' and holes', whose masses depend strongly on the functional and the U, and whose real carriers often hop as small polarons."}}, "run_times": {"this_property": ["r²SCAN+U single point with band energies, 4 runs (24 atoms, 144 k-points, spin-polarised): from 61 s (bands at 47 k-points) to 3.3 min (bands at 320 k-points) on 16 vCPUs (AMD EPYC), summing to 8.9 min.", "BoltzTraP2, band interpolation and Boltzmann transport (24 atoms, 24 bands, 99 irreducible k-points): 10 s on 4 vCPUs (AMD EPYC).", "Together these used 2.4 vCPU-hours."]}}